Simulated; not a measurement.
{"formula": "KMoF6", "space_group": "Immm", "property": "refractive index and optical absorption", "method": {"name": "r²SCAN+U by independent particles, moved to HSE06's gap, without excitons, local fields, phonons or spin–orbit coupling", "program": "dft", "known_error": "We have no test on magnets, and in our tests on 54 other crystals with direct gaps over 1.2 eV, it missed the refractive index measured below the gap by 3% on average."}, "notes": ["In a magnet one shift for all transitions is crude, and those within an ion's own shell, which colour many such crystals, are missing.", "The onsets share the error of HSE06's gap. In our one test on a magnet of a 4d or 5d metal HSE06's gap was about 2 eV wider than the measured one, and in 44 magnetic insulators of 3d metals it missed by 0.7 eV on average.", "Coordinates of k are in the reciprocal axes of the conventional cell.", "The remaining notes are on the crystal's structure and ground state.", "The gap in r²SCAN+U may be too narrow, but a U on Mo or W can also open a gap in a crystal that is really a metal.", "r²SCAN+U can choose the wrong magnetic order, or give one to a crystal that really has none.", "A U can give moments to a compound with one d electron that really has none, as it does the metal SrVO₃, and VO₂, whose ions really pair.", "With a U, an order of the d orbitals can distort a crystal far more than it really does."], "caution": "The crystal's structure or ground state is in some doubt; see the notes after the results.", "structure": {"cell": {"a": 6.294, "b": 6.541, "c": 9.042}, "sites": [["K", "2a", 0, 0, 0], ["Mo", "2c", 0.5, 0.5, 0], ["F", "4i", 0, 0, 0.289], ["F", "8n", 0.294, 0.2918, 0]], "relaxed_in": "r²SCAN+U (U = 2.7 eV on Mo)", "starting_structure": "a guess, made by putting other elements into another crystal's structure, and relaxing or resizing it with learned potentials"}, "values": {"refractive_index_at_long_wavelengths": 1.41, "electronic_permittivity": 1.99, "refractive_index_at_589_nm": 1.43, "refractive_index_at_589_nm_by_polarisation": {"along a": 1.43, "along b": 1.44, "along c": 1.43}, "birefringence_at_long_wavelengths": 0.012, "birefringence_at_589_nm": 0.01, "abbe_number": null, "onset_of_direct_absorption_at_1_per_μm_eV": 5.75, "onset_above_band_gap_eV": 3.55, "onset_of_direct_absorption_at_10_per_μm_eV": 5.8, "direct_absorption_at_589_nm_per_μm": 0, "efficiency_of_an_ideal_solar_cell_0.5_μm_thick_by_direct_absorption_percent": 0.8}, "ground_state": {"method": "r²SCAN+U", "program": "dft", "energy_above_hull_meV_per_atom": 20, "magnetic_order": "ferromagnetic", "kind_of_order_is_decided_in_this_method": false}, "notes_on_the_results": {"notes": ["Every transition is moved up by 0.55 eV, which makes the least direct gap 2.21 eV, as in HSE06. That is also its band gap, to within 0.02 eV.", "The transition across r²SCAN+U's least direct gap, at the zone-boundary point k = (0, 0, 1), is forbidden or nearly so: its Kane energy 2|p|²/m is under 0.01 eV. No transition at that point up to 3.0 eV higher has a mean Kane energy of 1 eV.", "Direct absorption that is under 1 per μm, but can still matter in a thick piece, begins at the least direct gap of 2.21 eV.", "The polarisations' onsets lie close together: their spread, from where one reaches 1 per μm to where all do, is 0.06 eV.", "Up to 9 eV, the mean ε₂, smoothed by 0.1 eV, has 5 peaks, of which the lowest in energy and the most prominent are 2.8 at 6.3 eV, 2.4 at 6.8 eV, 1.4 at 7.3 eV and 0.21 at 8.3 eV.", "The mean index rises by 0.0097 from 656 to 486 nm, for an Abbe number of 44.6, which doesn't count, since the crystal absorbs at or near those wavelengths.", "Sunlight (AM1.5G) offers 10.5 mA/cm² above the band gap of 2.20 eV, of which a film 500 nm thick on a mirror, with no reflection at its front, absorbs 0.5. With only the radiative loss of a perfect absorber with that gap, a film's efficiency would be 0.8%.", "The remaining notes are on the crystal's structure and ground state.", "The crystal's relaxation began in space group Fm-3m with 8 atoms in the primitive cell, and didn't keep that symmetry.", "The crystal lies 20 meV per atom above another structure of this formula, one built by analogy with a form of KCrF₆, in space group P-1.", "The magnetic order is undecided, since the lowest states are too close to rank with confidence."]}, "run_times": {"this_property": ["HSE06 single point with band energies (8 atoms, 48 k-points, bands at 3 k-points, spin-polarised): 31 s on 16 vCPUs (Intel Xeon).", "r²SCAN+U single point with independent-particle optics (8 atoms, 192 k-points, 73 bands, k·p interpolation between the k-points, spin-polarised): 25 s on 4 vCPUs (AMD EPYC).", "r²SCAN+U single point with independent-particle optics (8 atoms, 192 k-points, 1 k-point for the optics, 20 empty bands, spin-polarised): 60 s on 4 vCPUs (Intel Xeon).", "Together these used 14 vCPU-minutes."]}}